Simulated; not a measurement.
{"formula": "Sr2FeRhO6", "space_group": "R-3", "property": "relaxed structure and formation energy", "method": {"name": "r²SCAN+U (U = 2.5 eV on Fe)", "program": "dft", "known_error": "On oxides and halides with a U in our tests, it missed measured formation enthalpies by 0.03 eV per atom and volumes by 1% on average. Its competing phases and elements may have used any of our builds. Put on one zero, their energies agreed within 0.13 meV per atom in nine of ten, but about one magnetic run in fifty ended in another state."}, "notes": ["A learned potential took the relaxation's first steps, and DFT finished it. No distortion of lower symmetry was looked for, except any that an order of spins or orbitals brings, so the crystal may be unstable against one.", "The hull is built from a list of measured and predicted phases of these elements, in the same method. Most of those were relaxed by a learned potential and then loosely by DFT, which in a few left the potential's cell as it was.", "The energies of the metals with a U, and of O₂, F₂ and Cl₂, each have a shift that is fitted to measured formation enthalpies.", "The states at the Fermi level are averaged over about 0.1 eV.", "The formation energy is relative to fcc Sr (ferromagnetic in r²SCAN, unlike the real metal; the moments lower that metal by about 8 meV per Sr atom), Fe's fitted energy, fcc Rh and O₂'s fitted energy.", "The calculation leaves out spin–orbit coupling, which is strong on Rh, and can change or remove the moments, and with them the order and any gap.", "r²SCAN+U can choose the wrong magnetic order, or give one to a crystal that really has none."], "caution": "Some of these results are doubtful; see the notes after them.", "structure": {"cell": {"a": 5.559, "c": 13.509}, "sites": [["Sr", "6c", 0, 0, 0.25], ["Fe", "3a", 0, 0, 0], ["Rh", "3b", 0, 0, 0.5], ["O", "18f", 0.0034, 0.4672, 0.2494]], "relaxed_in": "r²SCAN+U (U = 2.5 eV on Fe)", "before_relaxation": {"source": "a calculated one, made by putting other elements into a structure from the Materials Project or the Crystallography Open Database and relaxing it with the learned potential PET-OMat", "space_group": "R-3", "cell": {"a": 5.616, "c": 13.598}, "sites": [["Sr", "6c", 0, 0, 0.2502], ["Fe", "3a", 0, 0, 0], ["Rh", "3b", 0, 0, 0.5], ["O", "18f", 0.0039, 0.459, 0.2493]]}}, "values": {"formation_energy_eV_per_atom": -2.113, "energy_above_hull_meV_per_atom": 0, "band_gap_eV": 0.0, "states_at_fermi_level_per_eV_per_atom": 0.28, "unenhanced_sommerfeld_coefficient_mJ_per_K2_per_mol_of_atoms": 0.67, "density_g_per_cm3": 5.92, "volume_Å3_per_atom": 12.05, "magnetic_order": "ferromagnetic", "kind_of_order_is_decided_in_this_method": true, "net_moment_μB_per_formula_unit": 7.0, "dimensions_of_bonding": 3, "is_polar": false, "nearest_neighbours_Å": {"Rh–O": 1.95, "Fe–O": 1.99, "Sr–O": 2.59}, "neighbours": {"Sr": "12 O (3 at 2.59, 6 at 2.77 and 3 at 2.97 Å) [SrO₁₂ cuboctahedron]", "Fe": "6 O at 1.99 Å [FeO₆ octahedron]", "Rh": "6 O at 1.95 Å [RhO₆ octahedron]", "O": "1 Rh at 1.95 Å, 1 Fe at 1.99 Å (Rh–O–Fe 169°) and 4 Sr (1 at 2.59, 2 at 2.77 and 1 at 2.97 Å)"}, "shortest_distances_of_other_pairs_Å": {"Sr–Rh": 3.38, "Sr–Fe": 3.38, "Sr–Sr": 3.92, "Fe–Rh": 3.92}, "lowest_mixture_of_other_formulas": [{"formula": "Sr3Fe2RhO9", "space_group": "P-3m1", "share_of_atoms": 0.75, "formation_energy_eV_per_atom": -2.139, "structure_is_from": "Alexandria"}, {"formula": "SrRhO3", "space_group": "Cmcm", "share_of_atoms": 0.25, "formation_energy_eV_per_atom": -1.942, "structure_is_by_analogy": true}], "energy_above_that_mixture_meV_per_atom": -23}, "notes_on_the_results": {"notes": ["Through its 12 O, Sr shares faces with 6 Sr, 4 Fe and 4 Rh, and corners with 12 Sr. Through its 6 O, Fe shares faces with 8 Sr, and corners with 6 Rh. Through its 6 O, Rh shares faces with 8 Sr, and corners with 6 Fe.", "Another structure of this formula, one from Alexandria in space group Fm-3m, lies 3 meV per atom above the crystal, which counts as a tie, and has nearly the same volume.", "The Rh ions lie on a symmetry axis and, by a rough count from the net moment, may have their d level partly filled. Uniform strains that split it led to no clearly lower state, but no run started from a Jahn–Teller distortion that alternates from ion to ion. So r²SCAN+U could have missed a gap that needs such a distortion, or an order of the orbitals or charges.", "Occupations of the d shells' natural orbitals, out of 1 for each spin, with U = 2.5 eV on Fe: Fe, majority 1.00 × 3, 0.98 × 2 and minority 0.22 × 2, 0.15, 0.14 × 2.", "The electrons with a U may settle in several states, and this is the lowest that a search found in this cell.", "Its electrons could fill whole bands, but these overlap the next by at least 0.71 eV.", "The crystal comes out as a metal with its U, which suits insulators: a U favours moments, and an order of charges or orbitals that would open a gap can be missed."]}, "run_times": {"relaxation_and_ground_state": ["r²SCAN+U single point, 9 runs (10 atoms): from 5 s (4×4×4 k-mesh, spin-polarised) to 9 s (80 k-points, spin-polarised) on 4 vCPUs (AMD EPYC), summing to 60 s.", "r²SCAN+U single point, 13 runs (spin-polarised): from 7 s (10 atoms, 162 k-points, light settings) to 49 s (40 atoms, 128 k-points, light settings) on 16 vCPUs, summing to 3.5 min.", "r²SCAN+U search for the lowest filling of the orbitals, 3 runs (spin-polarised, light settings): from 6 s (10 atoms, 3×3×3 k-mesh) to 1.8 min (20 atoms, 12 k-points) on 4 vCPUs (AMD EPYC), summing to 2.0 min.", "r²SCAN+U relaxation, 7 runs (spin-polarised): from 13 s (10 atoms, 7×7×7 k-mesh, 5 steps) to 3.2 min (40 atoms, 100 k-points, 13 steps) on 16 vCPUs, summing to 15 min.", "r²SCAN+U single point, 3 runs (20 atoms, spin-polarised): from 10 s (32 k-points) to 71 s (405 k-points) on 16 vCPUs (AMD EPYC), summing to 92 s.", "r²SCAN+U relaxation (20 atoms, 168 k-points, spin-polarised, 16 steps): 5.6 min on 16 vCPUs (AMD EPYC).", "r²SCAN+U single point with band energies, 2 runs (10 atoms, 1,024 k-points, spin-polarised): 13 s (bands at 7 k-points) and 20 s (bands at 294 k-points) on 16 vCPUs (AMD EPYC).", "Together these used 7.1 vCPU-hours."]}}